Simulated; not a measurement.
{"formula": "MnInAlTe4", "space_group": "I-4", "property": "infrared spectrum", "method": {"name": "r²SCAN+rVV10, from the harmonic vibrations at Γ and the Born charges, with those charges from Berry phases, and with the electronic permittivity in PBEsol+U (U = 3.9 eV on Mn)", "program": "dft", "known_error": "In our tests of r²SCAN on 200 measured infrared and Raman lines of 41 crystals, half of the frequencies were within 1.6% and nine in ten within 7%, soft ones worst, but no intensity was compared with a measurement; none of those tests was on a magnet."}, "notes": ["By symmetry, the optical modes are 3A, seen in Raman spectra alone; and 5B + 5E, seen in both Raman and infrared spectra.", "Only a few kinds of bond are examined in naming a mode's motion, so it may also stretch others.", "The magnetic order has less symmetry than the atoms, and the modes are averaged over its domains, so any splitting that it causes is left out.", "The lines are at their harmonic, transverse frequencies. Stability away from Γ wasn't calculated. Intensities are areas, averaged over directions and for a mole of the formula as it's written. A relative one has the largest as 100, and is null where symmetry forbids the line. Brackets give the direction of the field that is absorbed. Only the main shares of the kinetic energy are given.", "The values leave out spin–orbit coupling.", "The remaining notes are on the crystal's structure and ground state.", "Without a U, the gap in r²SCAN+rVV10 of a compound with moments on an open d shell can be several times too narrow.", "With spin–orbit coupling a gap in r²SCAN+rVV10 is usually too narrow, so it needn't be nearer the real one than the gap without.", "r²SCAN+rVV10 can choose the wrong magnetic order, or give one to a crystal that really has none."], "caution": "Some of these results are doubtful; see the notes after them.", "structure": {"cell": {"a": 6.228, "c": 11.97}, "sites": [["Mn", "2a", 0, 0, 0], ["In", "2b", 0, 0, 0.5], ["Al", "2c", 0, 0.5, 0.25], ["Te", "8g", 0.2363, 0.2533, 0.8603]], "relaxed_in": "r²SCAN+rVV10", "starting_structure": "a calculated one, made by putting other elements into a structure from the Materials Project or the Crystallography Open Database and relaxing it with the learned potential PET-OMat"}, "values": {"infrared_active_lines": 10, "strongest_line_cm-1": 314, "its_intensity_km_per_mol": 463, "total_intensity_km_per_mol": 1343, "highest_polar_longitudinal_frequency_cm-1": 324, "lines": [{"frequency_cm-1": 53, "symmetry": "E (⊥ c)", "relative_intensity": 2, "raman_active": true, "kinetic_energy": "Te 76%"}, {"frequency_cm-1": 64, "symmetry": "B (∥ c)", "relative_intensity": 2, "raman_active": true, "kinetic_energy": "Te 52%, In 29%, Mn 18%"}, {"frequency_cm-1": 72, "symmetry": "E (⊥ c)", "relative_intensity": 2, "raman_active": true, "kinetic_energy": "Te 67%, In 16%"}, {"frequency_cm-1": 90, "symmetry": "B (∥ c)", "relative_intensity": 0, "raman_active": true, "kinetic_energy": "Te 90%"}, {"frequency_cm-1": 97, "symmetry": "A", "relative_intensity": null, "raman_active": true, "kinetic_energy": "Te 100%"}, {"frequency_cm-1": 124, "symmetry": "A", "relative_intensity": null, "raman_active": true, "kinetic_energy": "Te 100%"}, {"frequency_cm-1": 140, "symmetry": "A", "relative_intensity": null, "raman_active": true, "kinetic_energy": "Te 100%"}, {"frequency_cm-1": 164, "symmetry": "E (⊥ c)", "relative_intensity": 29, "raman_active": true, "kinetic_energy": "In 52%, Te 46%"}, {"frequency_cm-1": 174, "symmetry": "B (∥ c)", "relative_intensity": 23, "raman_active": true, "kinetic_energy": "In 52%, Te 47%"}, {"frequency_cm-1": 182, "symmetry": "E (⊥ c)", "relative_intensity": 51, "raman_active": true, "kinetic_energy": "Mn 72%, Te 28%", "motion": "stretches Mn–Te"}, {"frequency_cm-1": 200, "symmetry": "B (∥ c)", "relative_intensity": 25, "raman_active": true, "kinetic_energy": "Mn 71%, Te 29%", "motion": "stretches Mn–Te"}, {"frequency_cm-1": 270, "symmetry": "B (∥ c)", "relative_intensity": 55, "raman_active": true, "kinetic_energy": "Al 87%", "motion": "stretches Al–Te"}, {"frequency_cm-1": 314, "symmetry": "E (⊥ c)", "relative_intensity": 100, "raman_active": true, "kinetic_energy": "Al 89%", "motion": "stretches Al–Te"}]}, "ground_state": {"method": "r²SCAN+rVV10", "program": "dft", "energy_above_hull_meV_per_atom": 0, "magnetic_order": "antiferromagnetic"}, "notes_on_the_results": {"notes": ["Those differ slightly, which adds to the error of any difference between the runs, and can by itself fail a check.", "HSE06 gave no electronic permittivity. The response to a field didn't converge with the k-points of our usual mesh, and no finer one was run. So PBEsol stood in for HSE06, with a U of 3.9 eV on Mn. In our tests PBEsol+U's value was 8 to 34% above HSE06's in seven magnets, and 81% in one with a narrow gap, so it doesn't compare well with another crystal's in HSE06.", "The Born charges, as means over directions and each element's atoms, are 1.82 for Mn, 2.72 for In, 2.43 for Al and −1.74 for Te. A line's dipole needn't follow from the mean Born charges, since their principal values run from −2.22 to −0.86 for Te."]}, "run_times": {"this_property": ["r²SCAN+rVV10 finite-difference Γ-point phonons with their ground state (14 atoms, 40 k-points, spin-polarised): 9.6 min on 16 vCPUs (AMD EPYC).", "r²SCAN+rVV10 single point with Berry-phase polarisation, 43 runs (14 atoms, 60 k-points, spin-polarised): 23 to 40 s each on 16 vCPUs (AMD EPYC), summing to 23 min.", "HSE06 single point (14 atoms, 12 k-points, spin-polarised): 38 s on 16 vCPUs (AMD EPYC).", "HSE06 DFPT permittivity and Born charges with their ground state (14 atoms, 12 k-points, spin-polarised): 32 min on 32 vCPUs (AMD EPYC).", "PBEsol+U single point (14 atoms, 24 k-points, spin-polarised): 19 s on 4 vCPUs (AMD EPYC).", "PBEsol+U single point (14 atoms, 90 k-points, spin-polarised): 19 s on 16 vCPUs (AMD EPYC).", "PBEsol+U single point with band energies, 2 runs (14 atoms, 90 k-points, spin-polarised): 30 s (bands at 22 k-points) and 50 s (bands at 113 k-points) on 16 vCPUs (AMD EPYC).", "PBEsol+U DFPT permittivity and Born charges with their ground state (14 atoms, 12 k-points, spin-polarised): 97 s on 16 vCPUs (AMD EPYC).", "PBEsol+U DFPT permittivity and Born charges with their ground state (14 atoms, 60 k-points, further k-points of its own for the field's response, spin-polarised): 3.7 min on 16 vCPUs (AMD EPYC).", "Together these used 28 vCPU-hours."]}}